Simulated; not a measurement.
{"material": "amorphous Ti₀.₇Ga₀.₃O₁.₈₅ on 4H-SiC", "family": "amorphous insulators on GaN and silicon carbide", "design": {"channel": "4H-SiC", "host": "Ti", "guest": "Ga", "share": 0.3, "nitrogen": 0}, "what": "one periodic stack of amorphous Ti₀.₇Ga₀.₃O₁.₈₅ and 4H-SiC(0001), with two interfaces", "formula": "Ga10Ti24C120H24O75Si120", "method": "Quenched from the melt with the learned potential PET-MAD, and partly relaxed in r²SCAN with the channel's inner planes held. The barriers use this stack's line-up, HSE06 edges for the channel, and dielectric-dependent PBE0 edges for the vibrating glass. The channel is two mirrored halves, whose backs are capped with hydrogen and face each other across a gap.", "check_against_measurements": {"summary": "Barriers for holes were compared with 18 photoemission values from three groups, mostly of simple oxides on GaN. A change of insulator within one group's values was 0.63 eV off, against 1.03 eV for predicting no change, but among the metal oxides alone it was hardly better than predicting no change. Barriers for electrons failed the same check (1.6 eV off, no better than no change), and oxynitrides, the interface's own dipole and the other properties are unchecked.", "properties": {"barrier for holes": {"bar": "missed, with an error in a change of 0.63 eV, where 0.5 was allowed and predicting no change gives 1.03", "least_change_taken_as_resolved": "0.65 eV"}}, "failed": {"barrier for electrons": "an error in a change of 1.63 eV, against a bar of 0.50 and 1.60 for predicting no change"}}, "known_limit": "Against 12 measured cases on GaN and SiC, ten of this method's conduction edges were within about 0.8 eV, as often high as low. MgO's was about 3 eV too low, and that of an oxide of Al and Ti 1.5 eV too high. So a change in the barrier for electrons between insulators was no better than predicting none.", "caveats": ["By our own rule, a cell is partly crystallised if its cations' strongest Bragg peak is over half a perfect crystal's. Glassy ones have 0.15 to 0.4 of it, and some lie between.", "The hybrid's gaps of these glasses can miss those of real films by about 2 eV either way. Silica's is 9.9 eV against a measured 8.9 (Afanas'ev and Stesmans, 2000), and MgO's barriers on GaN are 2.3 eV for holes and 0.1 for electrons, against a measured 1.2 and 2.8 (Supardan and colleagues, 2019)."], "quench_ps": 13.8, "partly_crystallised": false, "strongest_bragg_peak_of_the_cations": 0.278, "barriers_ev": {"electrons": -0.556, "holes": 2.437}, "r2scan_gap_at_one_k_point_ev": 1.367, "largest_force_left_ev_angstrom": 0.14, "structure_from_learned_potential": {"lattice_angstrom": [[9.228, 5.328, 0.0], [-9.228, 5.328, 0.0], [0.0, 0.0, 45.507]], "sites_fractional": [["Si", 0.9978, 0.5, 0.6018], ["Si", 0.171, 0.8366, 0.6008], ["Si", 0.9995, 0.0023, 0.6007], ["Si", 0.1633, 0.3335, 0.6026], ["Si", 0.3314, 0.6671, 0.602], ["Si", 0.3312, 0.1675, 0.6031], ["Si", 0.4984, 0.5042, 0.6035], ["Si", 0.664, 0.833, 0.6022], ["Si", 0.4987, 0.9991, 0.6018], ["Si", 0.668, 0.3337, 0.6035], ["Si", 0.8391, 0.6726, 0.6029], ["Si", 0.8284, 0.1635, 0.6024], ["C", 0.1654, 0.6661, 0.588], ["C", 0.3353, 0.0042, 0.588], ["C", 0.1667, 0.1687, 0.5883], ["C", 0.3313, 0.5005, 0.5885], ["C", 0.4985, 0.8325, 0.5877], ["C", 0.4996, 0.3357, 0.5904], ["C", 0.6689, 0.6684, 0.5894], ["C", 0.8304, 0.9993, 0.5881], ["C", 0.6647, 0.1662, 0.5882], ["C", 0.8328, 0.5032, 0.5887], ["C", 0.0029, 0.8364, 0.5879], ["C", 0.9958, 0.3318, 0.5887], ["Si", 0.1664, 0.6662, 0.5468], ["Si", 0.334, 0.0012, 0.5468], ["Si", 0.167, 0.1672, 0.547], ["Si", 0.333, 0.5001, 0.5472], ["Si", 0.4998, 0.8331, 0.5467], ["Si", 0.4999, 0.3338, 0.5479], ["Si", 0.6671, 0.6667, 0.5474], ["Si", 0.8323, 0.9999, 0.5468], ["Si", 0.6663, 0.1666, 0.5471], ["Si", 0.833, 0.5006, 0.5472], ["Si", 0.0003, 0.8335, 0.5467], ["Si", 0.999, 0.3329, 0.5472], ["C", 0.1667, 0.5, 0.5332], ["C", 0.3333, 0.8333, 0.5332], ["C", 0.1667, 1.0, 0.5332], ["C", 0.3333, 0.3333, 0.5332], ["C", 0.5, 0.6667, 0.5332], ["C", 0.5, 0.1667, 0.5332], ["C", 0.6667, 0.5, 0.5332], ["C", 0.8333, 0.8333, 0.5332], ["C", 0.6667, 1.0, 0.5332], ["C", 0.8333, 0.3333, 0.5332], ["C", 0.0, 0.6667, 0.5332], ["C", 0.0, 0.1667, 0.5332], ["Si", 0.1667, 0.5, 0.4915], ["Si", 0.3333, 0.8333, 0.4915], ["Si", 0.1667, 1.0, 0.4915], ["Si", 0.3333, 0.3333, 0.4915], ["Si", 0.5, 0.6667, 0.4915], ["Si", 0.5, 0.1667, 0.4915], ["Si", 0.6667, 0.5, 0.4915], ["Si", 0.8333, 0.8333, 0.4915], ["Si", 0.6667, 1.0, 0.4915], ["Si", 0.8333, 0.3333, 0.4915], ["Si", 0.0, 0.6667, 0.4915], ["Si", 0.0, 0.1667, 0.4915], ["C", 0.1667, 0.6667, 0.4777], ["C", 0.3333, 0.0, 0.4777], ["C", 0.1667, 0.1667, 0.4777], ["C", 0.3333, 0.5, 0.4777], ["C", 0.5, 0.8333, 0.4777], ["C", 0.5, 0.3333, 0.4777], ["C", 0.6667, 0.6667, 0.4777], ["C", 0.8333, 0.0, 0.4777], ["C", 0.6667, 0.1667, 0.4777], ["C", 0.8333, 0.5, 0.4777], ["C", 0.0, 0.8333, 0.4777], ["C", 0.0, 0.3333, 0.4777], ["Si", 0.1667, 0.6667, 0.4362], ["Si", 0.3333, 0.0, 0.4362], ["Si", 0.1667, 0.1667, 0.4362], ["Si", 0.3333, 0.5, 0.4362], ["Si", 0.5, 0.8333, 0.4362], ["Si", 0.5, 0.3333, 0.4362], ["Si", 0.6667, 0.6667, 0.4362], ["Si", 0.8333, 0.0, 0.4362], ["Si", 0.6667, 0.1667, 0.4362], ["Si", 0.8333, 0.5, 0.4362], ["Si", 0.0, 0.8333, 0.4362], ["Si", 0.0, 0.3333, 0.4362], ["C", 1.0, 0.5, 0.4225], ["C", 0.1667, 0.8333, 0.4225], ["C", 0.0, 0.0, 0.4225], ["C", 0.1667, 0.3333, 0.4225], ["C", 0.3333, 0.6667, 0.4225], ["C", 0.3333, 0.1667, 0.4225], ["C", 0.5, 0.5, 0.4225], ["C", 0.6667, 0.8333, 0.4225], ["C", 0.5, 1.0, 0.4225], ["C", 0.6667, 0.3333, 0.4225], ["C", 0.8333, 0.6667, 0.4225], ["C", 0.8333, 0.1667, 0.4225], ["Si", 1.0, 0.5, 0.3809], ["Si", 0.1667, 0.8333, 0.3809], ["Si", 0.0, 0.0, 0.3809], ["Si", 0.1667, 0.3333, 0.3809], ["Si", 0.3333, 0.6667, 0.3809], ["Si", 0.3333, 0.1667, 0.3809], ["Si", 0.5, 0.5, 0.3809], ["Si", 0.6667, 0.8333, 0.3809], ["Si", 0.5, 1.0, 0.3809], ["Si", 0.6667, 0.3333, 0.3809], ["Si", 0.8333, 0.6667, 0.3809], ["Si", 0.8333, 0.1667, 0.3809], ["C", 0.1667, 0.6667, 0.367], ["C", 0.3333, 0.0, 0.367], ["C", 0.1667, 0.1667, 0.367], ["C", 0.3333, 0.5, 0.367], ["C", 0.5, 0.8333, 0.367], ["C", 0.5, 0.3333, 0.367], ["C", 0.6667, 0.6667, 0.367], ["C", 0.8333, 0.0, 0.367], ["C", 0.6667, 0.1667, 0.367], ["C", 0.8333, 0.5, 0.367], ["C", 0.0, 0.8333, 0.367], ["C", 0.0, 0.3333, 0.367], ["H", 0.1667, 0.6667, 0.3435], ["H", 0.3333, 0.0, 0.3435], ["H", 0.1667, 0.1667, 0.3435], ["H", 0.3333, 0.5, 0.3435], ["H", 0.5, 0.8333, 0.3435], ["H", 0.5, 0.3333, 0.3435], ["H", 0.6667, 0.6667, 0.3435], ["H", 0.8333, 0.0, 0.3435], ["H", 0.6667, 0.1667, 0.3435], ["H", 0.8333, 0.5, 0.3435], ["H", 0.0, 0.8333, 0.3435], ["H", 0.0, 0.3333, 0.3435], ["Si", 0.9978, 0.502, 0.0021], ["Si", 0.1674, 0.8374, 0.9998], ["Si", 0.9971, 0.0041, 0.0007], ["Si", 0.1655, 0.3385, 0.0003], ["Si", 0.3335, 0.6705, 0.0008], ["Si", 0.333, 0.1775, 0.9978], ["Si", 0.4995, 0.508, 0.9992], ["Si", 0.6655, 0.8357, 0.0012], ["Si", 0.4972, 0.0041, 0.9986], ["Si", 0.6655, 0.3352, 0.998], ["Si", 0.8331, 0.6733, 0.999], ["Si", 0.8302, 0.1693, 0.9988], ["C", 0.1668, 0.6701, 0.0144], ["C", 0.3321, 0.0075, 0.0123], ["C", 0.1652, 0.1707, 0.0133], ["C", 0.3327, 0.5041, 0.0143], ["C", 0.4988, 0.8376, 0.0136], ["C", 0.5008, 0.3398, 0.0124], ["C", 0.6663, 0.6693, 0.0141], ["C", 0.831, 0.0038, 0.0141], ["C", 0.6643, 0.1691, 0.0132], ["C", 0.8309, 0.504, 0.0129], ["C", 0.0004, 0.8371, 0.0135], ["C", 0.9978, 0.3347, 0.0139], ["Si", 0.167, 0.6674, 0.0556], ["Si", 0.3333, 0.002, 0.0545], ["Si", 0.1668, 0.1673, 0.055], ["Si", 0.3334, 0.5007, 0.0555], ["Si", 0.4999, 0.8343, 0.0552], ["Si", 0.5003, 0.3344, 0.0545], ["Si", 0.6666, 0.6665, 0.0553], ["Si", 0.8328, 0.0009, 0.0553], ["Si", 0.6661, 0.167, 0.0547], ["Si", 0.8322, 0.5006, 0.0549], ["Si", 0.0001, 0.8337, 0.0551], ["Si", 0.9994, 0.333, 0.0553], ["C", 0.1667, 0.5, 0.069], ["C", 0.3333, 0.8333, 0.069], ["C", 0.1667, 1.0, 0.069], ["C", 0.3333, 0.3333, 0.069], ["C", 0.5, 0.6667, 0.069], ["C", 0.5, 0.1667, 0.069], ["C", 0.6667, 0.5, 0.069], ["C", 0.8333, 0.8333, 0.069], ["C", 0.6667, 1.0, 0.069], ["C", 0.8333, 0.3333, 0.069], ["C", 0.0, 0.6667, 0.069], ["C", 0.0, 0.1667, 0.069], ["Si", 0.1667, 0.5, 0.1107], ["Si", 0.3333, 0.8333, 0.1107], ["Si", 0.1667, 1.0, 0.1107], ["Si", 0.3333, 0.3333, 0.1107], ["Si", 0.5, 0.6667, 0.1107], ["Si", 0.5, 0.1667, 0.1107], ["Si", 0.6667, 0.5, 0.1107], ["Si", 0.8333, 0.8333, 0.1107], ["Si", 0.6667, 1.0, 0.1107], ["Si", 0.8333, 0.3333, 0.1107], ["Si", 0.0, 0.6667, 0.1107], ["Si", 0.0, 0.1667, 0.1107], ["C", 0.1667, 0.6667, 0.1245], ["C", 0.3333, 0.0, 0.1245], ["C", 0.1667, 0.1667, 0.1245], ["C", 0.3333, 0.5, 0.1245], ["C", 0.5, 0.8333, 0.1245], ["C", 0.5, 0.3333, 0.1245], ["C", 0.6667, 0.6667, 0.1245], ["C", 0.8333, 0.0, 0.1245], ["C", 0.6667, 0.1667, 0.1245], ["C", 0.8333, 0.5, 0.1245], ["C", 0.0, 0.8333, 0.1245], ["C", 0.0, 0.3333, 0.1245], ["Si", 0.1667, 0.6667, 0.166], ["Si", 0.3333, 0.0, 0.166], ["Si", 0.1667, 0.1667, 0.166], ["Si", 0.3333, 0.5, 0.166], ["Si", 0.5, 0.8333, 0.166], ["Si", 0.5, 0.3333, 0.166], ["Si", 0.6667, 0.6667, 0.166], ["Si", 0.8333, 0.0, 0.166], ["Si", 0.6667, 0.1667, 0.166], ["Si", 0.8333, 0.5, 0.166], ["Si", 0.0, 0.8333, 0.166], ["Si", 0.0, 0.3333, 0.166], ["C", 1.0, 0.5, 0.1797], ["C", 0.1667, 0.8333, 0.1797], ["C", 0.0, 0.0, 0.1797], ["C", 0.1667, 0.3333, 0.1797], ["C", 0.3333, 0.6667, 0.1797], ["C", 0.3333, 0.1667, 0.1797], ["C", 0.5, 0.5, 0.1797], ["C", 0.6667, 0.8333, 0.1797], ["C", 0.5, 1.0, 0.1797], ["C", 0.6667, 0.3333, 0.1797], ["C", 0.8333, 0.6667, 0.1797], ["C", 0.8333, 0.1667, 0.1797], ["Si", 1.0, 0.5, 0.2213], ["Si", 0.1667, 0.8333, 0.2213], ["Si", 0.0, 0.0, 0.2213], ["Si", 0.1667, 0.3333, 0.2213], ["Si", 0.3333, 0.6667, 0.2213], ["Si", 0.3333, 0.1667, 0.2213], ["Si", 0.5, 0.5, 0.2213], ["Si", 0.6667, 0.8333, 0.2213], ["Si", 0.5, 1.0, 0.2213], ["Si", 0.6667, 0.3333, 0.2213], ["Si", 0.8333, 0.6667, 0.2213], ["Si", 0.8333, 0.1667, 0.2213], ["C", 0.1667, 0.6667, 0.2352], ["C", 0.3333, 0.0, 0.2352], ["C", 0.1667, 0.1667, 0.2352], ["C", 0.3333, 0.5, 0.2352], ["C", 0.5, 0.8333, 0.2352], ["C", 0.5, 0.3333, 0.2352], ["C", 0.6667, 0.6667, 0.2352], ["C", 0.8333, 0.0, 0.2352], ["C", 0.6667, 0.1667, 0.2352], ["C", 0.8333, 0.5, 0.2352], ["C", 0.0, 0.8333, 0.2352], ["C", 0.0, 0.3333, 0.2352], ["H", 0.1667, 0.6667, 0.2587], ["H", 0.3333, 0.0, 0.2587], ["H", 0.1667, 0.1667, 0.2587], ["H", 0.3333, 0.5, 0.2587], ["H", 0.5, 0.8333, 0.2587], ["H", 0.5, 0.3333, 0.2587], ["H", 0.6667, 0.6667, 0.2587], ["H", 0.8333, 0.0, 0.2587], ["H", 0.6667, 0.1667, 0.2587], ["H", 0.8333, 0.5, 0.2587], ["H", 0.0, 0.8333, 0.2587], ["H", 0.0, 0.3333, 0.2587], ["O", 0.8681, 0.7293, 0.6956], ["O", 0.5764, 0.6137, 0.6976], ["Ga", 0.1368, 0.7158, 0.7676], ["Ti", 0.9086, 0.8828, 0.6681], ["O", 0.6289, 0.829, 0.7417], ["Ti", 0.3058, 0.6539, 0.883], ["O", 0.1776, 0.3485, 0.9643], ["O", 0.2238, 0.2719, 0.9081], ["O", 0.7038, 0.6258, 0.7529], ["O", 0.1917, 0.7198, 0.8695], ["O", 0.9779, 0.897, 0.9116], ["Ti", 0.4726, 0.6542, 0.6652], ["O", 0.483, 0.8261, 0.6814], ["O", 0.6817, 0.3313, 0.6385], ["O", 0.8124, 0.1509, 0.6388], ["O", 0.6387, 0.7213, 0.8097], ["O", 0.1554, 0.3281, 0.6375], ["O", 0.3677, 0.0096, 0.6871], ["O", 0.0297, 0.6783, 0.9153], ["Ti", 0.0506, 0.1856, 0.8132], ["O", 0.9934, 0.6182, 0.7387], ["O", 0.8347, 0.6972, 0.9629], ["O", 0.4186, 0.5585, 0.9123], ["O", 0.9898, 0.4963, 0.6379], ["O", 0.2885, 0.9796, 0.9065], ["Ga", 0.1389, 0.3524, 0.6759], ["O", 0.7303, 0.2984, 0.7346], ["Ti", 0.0864, 0.96, 0.7714], ["Ti", 0.3558, 0.3316, 0.778], ["Ti", 0.999, 0.5165, 0.8914], ["O", 0.6926, 0.837, 0.9137], ["O", 0.2139, 0.3654, 0.7949], ["O", 0.8666, 0.6972, 0.6395], ["Ga", 0.4389, 0.9814, 0.9251], ["O", 0.2349, 0.2611, 0.6929], ["O", 0.0969, 0.9686, 0.6868], ["O", 0.3817, 0.4368, 0.745], ["Ti", 0.1456, 0.6507, 0.9463], ["Ti", 0.4878, 0.855, 0.7573], ["O", 0.4854, 0.5221, 0.9631], ["O", 0.9486, 0.8782, 0.7416], ["O", 0.7926, 0.9301, 0.6876], ["Ti", 0.5693, 0.1654, 0.7146], ["O", 0.9702, 0.3296, 0.6891], ["Ga", 0.9572, 0.6177, 0.6631], ["Ga", 0.7498, 0.2507, 0.9391], ["O", 0.118, 0.1791, 0.8474], ["O", 0.6562, 0.8298, 0.6386], ["Ti", 0.107, 0.8571, 0.8951], ["O", 0.3352, 0.6767, 0.6383], ["Ti", 0.5584, 0.8139, 0.8284], ["Ti", 0.5028, 0.705, 0.9361], ["Ti", 0.6829, 0.5974, 0.7928], ["O", 0.1926, 0.8901, 0.7435], ["Ti", 0.4199, 0.426, 0.7071], ["Ti", 0.0582, 0.8053, 0.7147], ["Ga", 0.6658, 0.9836, 0.6644], ["O", 0.5114, 0.8869, 0.7964], ["Ti", 0.288, 0.1275, 0.6782], ["O", 0.8425, 0.4673, 0.6876], ["Ga", 0.0124, 0.4319, 0.8316], ["O", 0.1307, 0.7279, 0.6856], ["O", 0.6298, 0.0981, 0.9117], ["O", 0.1152, 0.8292, 0.7965], ["O", 0.492, 0.981, 0.6376], ["O", 0.4229, 0.8032, 0.9114], ["O", 0.9772, 0.997, 0.9649], ["O", 0.1641, 0.5457, 0.9147], ["O", 0.0042, 0.5062, 0.9659], ["O", 0.3205, 0.1613, 0.6394], ["O", 0.9814, 0.0125, 0.7945], ["Ga", 0.8154, 0.3094, 0.6621], ["O", 0.0317, 0.8393, 0.8562], ["O", 0.3345, 0.2104, 0.9621], ["O", 0.4679, 0.2737, 0.703], ["O", 0.9029, 0.1346, 0.8928], ["O", 0.493, 0.0021, 0.9631], ["O", 0.3319, 0.6751, 0.9638], ["O", 0.2941, 0.6846, 0.7586], ["O", 0.5011, 0.0135, 0.74], ["O", 0.0449, 0.3934, 0.7449], ["O", 0.9876, 0.9987, 0.6362], ["O", 0.6642, 0.8224, 0.9653], ["O", 0.9304, 0.5239, 0.8519], ["Ti", 0.7397, 0.7583, 0.7252], ["Ti", 0.9172, 0.4217, 0.7229], ["O", 0.3166, 0.5165, 0.6869], ["O", 0.6699, 0.1401, 0.6852], ["O", 0.2535, 0.1425, 0.7708], ["O", 0.11, 0.4322, 0.8665], ["Ti", 0.7208, 0.0025, 0.893], ["Ga", 0.1757, 0.4901, 0.7726], ["Ga", 0.0915, 0.2546, 0.8817], ["O", 0.6691, 0.3312, 0.9623], ["O", 0.8306, 0.1738, 0.9632], ["O", 0.5273, 0.4107, 0.7967], ["O", 0.1729, 0.8215, 0.9639], ["O", 0.1916, 0.8398, 0.6362], ["Ti", 0.8502, 0.8516, 0.9417], ["O", 0.857, 0.3765, 0.9094], ["O", 0.9278, 0.2527, 0.8161], ["O", 0.6675, 0.9528, 0.855], ["Ti", 0.3278, 0.8494, 0.6642], ["Ti", 0.3167, 0.352, 0.941], ["Ti", 0.0161, 0.7097, 0.831], ["O", 0.4104, 0.6757, 0.8494], ["O", 0.0982, 0.567, 0.801], ["O", 0.8486, 0.636, 0.8102], ["O", 0.4925, 0.5287, 0.6389]]}, "structure_after_r2scan": {"lattice_angstrom": [[9.228, 5.328, 0.0], [-9.228, 5.328, 0.0], [0.0, 0.0, 45.507]], "sites_fractional": [["Si", 0.9981, 0.4977, 0.6019], ["Si", 0.1717, 0.835, 0.6007], ["Si", 0.0001, 0.0007, 0.6007], ["Si", 0.1642, 0.332, 0.6026], ["Si", 0.332, 0.6651, 0.6018], ["Si", 0.3322, 0.1659, 0.6029], ["Si", 0.4993, 0.5023, 0.6031], ["Si", 0.6649, 0.8312, 0.6019], ["Si", 0.4995, 0.9978, 0.6014], ["Si", 0.6687, 0.332, 0.6037], ["Si", 0.8395, 0.6704, 0.6027], ["Si", 0.8297, 0.1622, 0.6023], ["C", 0.1657, 0.6644, 0.5883], ["C", 0.3358, 0.0027, 0.588], ["C", 0.1674, 0.1672, 0.5885], ["C", 0.332, 0.499, 0.5886], ["C", 0.4991, 0.831, 0.5879], ["C", 0.5005, 0.3342, 0.5905], ["C", 0.6694, 0.6666, 0.5893], ["C", 0.8314, 0.998, 0.5882], ["C", 0.6656, 0.165, 0.5884], ["C", 0.8333, 0.5012, 0.5888], ["C", 0.0036, 0.8351, 0.5881], ["C", 0.9969, 0.3306, 0.5888], ["Si", 0.1663, 0.6658, 0.5468], ["Si", 0.334, 0.001, 0.5467], ["Si", 0.1671, 0.1669, 0.547], ["Si", 0.333, 0.4998, 0.5471], ["Si", 0.4999, 0.8328, 0.5467], ["Si", 0.5001, 0.3335, 0.5478], ["Si", 0.6673, 0.6664, 0.5473], ["Si", 0.8325, 0.9997, 0.5468], ["Si", 0.6664, 0.1664, 0.547], ["Si", 0.833, 0.5003, 0.5472], ["Si", 0.0006, 0.8334, 0.5467], ["Si", 0.9991, 0.3326, 0.5471], ["C", 0.1667, 0.5, 0.5332], ["C", 0.3333, 0.8333, 0.5332], ["C", 0.1667, 1.0, 0.5332], ["C", 0.3333, 0.3333, 0.5332], ["C", 0.5, 0.6667, 0.5332], ["C", 0.5, 0.1667, 0.5332], ["C", 0.6667, 0.5, 0.5332], ["C", 0.8333, 0.8333, 0.5332], ["C", 0.6667, 1.0, 0.5332], ["C", 0.8333, 0.3333, 0.5332], ["C", 0.0, 0.6667, 0.5332], ["C", 0.0, 0.1667, 0.5332], ["Si", 0.1667, 0.5, 0.4915], ["Si", 0.3333, 0.8333, 0.4915], ["Si", 0.1667, 1.0, 0.4915], ["Si", 0.3333, 0.3333, 0.4915], ["Si", 0.5, 0.6667, 0.4915], ["Si", 0.5, 0.1667, 0.4915], ["Si", 0.6667, 0.5, 0.4915], ["Si", 0.8333, 0.8333, 0.4915], ["Si", 0.6667, 1.0, 0.4915], ["Si", 0.8333, 0.3333, 0.4915], ["Si", 0.0, 0.6667, 0.4915], ["Si", 0.0, 0.1667, 0.4915], ["C", 0.1667, 0.6667, 0.4777], ["C", 0.3333, 0.0, 0.4777], ["C", 0.1667, 0.1667, 0.4777], ["C", 0.3333, 0.5, 0.4777], ["C", 0.5, 0.8333, 0.4777], ["C", 0.5, 0.3333, 0.4777], ["C", 0.6667, 0.6667, 0.4777], ["C", 0.8333, 0.0, 0.4777], ["C", 0.6667, 0.1667, 0.4777], ["C", 0.8333, 0.5, 0.4777], ["C", 0.0, 0.8333, 0.4777], ["C", 0.0, 0.3333, 0.4777], ["Si", 0.1667, 0.6667, 0.4362], ["Si", 0.3333, 0.0, 0.4362], ["Si", 0.1667, 0.1667, 0.4362], ["Si", 0.3333, 0.5, 0.4362], ["Si", 0.5, 0.8333, 0.4362], ["Si", 0.5, 0.3333, 0.4362], ["Si", 0.6667, 0.6667, 0.4362], ["Si", 0.8333, 0.0, 0.4362], ["Si", 0.6667, 0.1667, 0.4362], ["Si", 0.8333, 0.5, 0.4362], ["Si", 0.0, 0.8333, 0.4362], ["Si", 0.0, 0.3333, 0.4362], ["C", 1.0, 0.5, 0.4225], ["C", 0.1667, 0.8333, 0.4225], ["C", 0.0, 0.0, 0.4225], ["C", 0.1667, 0.3333, 0.4225], ["C", 0.3333, 0.6667, 0.4225], ["C", 0.3333, 0.1667, 0.4225], ["C", 0.5, 0.5, 0.4225], ["C", 0.6667, 0.8333, 0.4225], ["C", 0.5, 1.0, 0.4225], ["C", 0.6667, 0.3333, 0.4225], ["C", 0.8333, 0.6667, 0.4225], ["C", 0.8333, 0.1667, 0.4225], ["Si", 1.0, 0.5, 0.3809], ["Si", 0.1667, 0.8333, 0.3809], ["Si", 0.0, 0.0, 0.3809], ["Si", 0.1667, 0.3333, 0.3809], ["Si", 0.3333, 0.6667, 0.3809], ["Si", 0.3333, 0.1667, 0.3809], ["Si", 0.5, 0.5, 0.3809], ["Si", 0.6667, 0.8333, 0.3809], ["Si", 0.5, 1.0, 0.3809], ["Si", 0.6667, 0.3333, 0.3809], ["Si", 0.8333, 0.6667, 0.3809], ["Si", 0.8333, 0.1667, 0.3809], ["C", 0.1667, 0.6667, 0.367], ["C", 0.3333, 0.0, 0.367], ["C", 0.1667, 0.1667, 0.367], ["C", 0.3333, 0.5, 0.367], ["C", 0.5, 0.8333, 0.367], ["C", 0.5, 0.3333, 0.367], ["C", 0.6667, 0.6667, 0.367], ["C", 0.8333, 0.0, 0.367], ["C", 0.6667, 0.1667, 0.367], ["C", 0.8333, 0.5, 0.367], ["C", 0.0, 0.8333, 0.367], ["C", 0.0, 0.3333, 0.367], ["H", 0.1667, 0.6667, 0.3435], ["H", 0.3333, 0.0, 0.3435], ["H", 0.1667, 0.1667, 0.3435], ["H", 0.3333, 0.5, 0.3435], ["H", 0.5, 0.8333, 0.3435], ["H", 0.5, 0.3333, 0.3435], ["H", 0.6667, 0.6667, 0.3435], ["H", 0.8333, 0.0, 0.3435], ["H", 0.6667, 0.1667, 0.3435], ["H", 0.8333, 0.5, 0.3435], ["H", 0.0, 0.8333, 0.3435], ["H", 0.0, 0.3333, 0.3435], ["Si", 0.9981, 0.4975, 0.0026], ["Si", 0.1676, 0.8322, 0.9998], ["Si", 0.9975, 0.9993, 0.0003], ["Si", 0.1662, 0.334, 0.0005], ["Si", 0.335, 0.6666, 0.0012], ["Si", 0.3338, 0.1726, 0.9984], ["Si", 0.5002, 0.503, 0.0001], ["Si", 0.6664, 0.8321, 0.0013], ["Si", 0.4981, 0.0003, 0.9989], ["Si", 0.6663, 0.3303, 0.9981], ["Si", 0.8333, 0.6685, 0.9996], ["Si", 0.8311, 0.1644, 0.9995], ["C", 0.1675, 0.6661, 0.0145], ["C", 0.3324, 0.0029, 0.0123], ["C", 0.1653, 0.1663, 0.0133], ["C", 0.3332, 0.5001, 0.0144], ["C", 0.4998, 0.8345, 0.0137], ["C", 0.5019, 0.3357, 0.0126], ["C", 0.667, 0.666, 0.0143], ["C", 0.8322, 0.9996, 0.0141], ["C", 0.665, 0.1652, 0.0135], ["C", 0.8312, 0.4999, 0.013], ["C", 0.0012, 0.8334, 0.0134], ["C", 0.9986, 0.331, 0.0141], ["Si", 0.1672, 0.6667, 0.0557], ["Si", 0.3332, 0.001, 0.0546], ["Si", 0.1664, 0.1663, 0.055], ["Si", 0.3333, 0.5, 0.0556], ["Si", 0.5001, 0.8339, 0.0553], ["Si", 0.5006, 0.3337, 0.0546], ["Si", 0.6667, 0.666, 0.0555], ["Si", 0.8329, 0.0, 0.0553], ["Si", 0.6661, 0.1662, 0.0548], ["Si", 0.8321, 0.4998, 0.055], ["Si", 0.0003, 0.8333, 0.0551], ["Si", 0.9997, 0.3324, 0.0554], ["C", 0.1667, 0.5, 0.069], ["C", 0.3333, 0.8333, 0.069], ["C", 0.1667, 1.0, 0.069], ["C", 0.3333, 0.3333, 0.069], ["C", 0.5, 0.6667, 0.069], ["C", 0.5, 0.1667, 0.069], ["C", 0.6667, 0.5, 0.069], ["C", 0.8333, 0.8333, 0.069], ["C", 0.6667, 1.0, 0.069], ["C", 0.8333, 0.3333, 0.069], ["C", 0.0, 0.6667, 0.069], ["C", 0.0, 0.1667, 0.069], ["Si", 0.1667, 0.5, 0.1107], ["Si", 0.3333, 0.8333, 0.1107], ["Si", 0.1667, 1.0, 0.1107], ["Si", 0.3333, 0.3333, 0.1107], ["Si", 0.5, 0.6667, 0.1107], ["Si", 0.5, 0.1667, 0.1107], ["Si", 0.6667, 0.5, 0.1107], ["Si", 0.8333, 0.8333, 0.1107], ["Si", 0.6667, 1.0, 0.1107], ["Si", 0.8333, 0.3333, 0.1107], ["Si", 0.0, 0.6667, 0.1107], ["Si", 0.0, 0.1667, 0.1107], ["C", 0.1667, 0.6667, 0.1245], ["C", 0.3333, 0.0, 0.1245], ["C", 0.1667, 0.1667, 0.1245], ["C", 0.3333, 0.5, 0.1245], ["C", 0.5, 0.8333, 0.1245], ["C", 0.5, 0.3333, 0.1245], ["C", 0.6667, 0.6667, 0.1245], ["C", 0.8333, 0.0, 0.1245], ["C", 0.6667, 0.1667, 0.1245], ["C", 0.8333, 0.5, 0.1245], ["C", 0.0, 0.8333, 0.1245], ["C", 0.0, 0.3333, 0.1245], ["Si", 0.1667, 0.6667, 0.166], ["Si", 0.3333, 0.0, 0.166], ["Si", 0.1667, 0.1667, 0.166], ["Si", 0.3333, 0.5, 0.166], ["Si", 0.5, 0.8333, 0.166], ["Si", 0.5, 0.3333, 0.166], ["Si", 0.6667, 0.6667, 0.166], ["Si", 0.8333, 0.0, 0.166], ["Si", 0.6667, 0.1667, 0.166], ["Si", 0.8333, 0.5, 0.166], ["Si", 0.0, 0.8333, 0.166], ["Si", 0.0, 0.3333, 0.166], ["C", 1.0, 0.5, 0.1797], ["C", 0.1667, 0.8333, 0.1797], ["C", 0.0, 0.0, 0.1797], ["C", 0.1667, 0.3333, 0.1797], ["C", 0.3333, 0.6667, 0.1797], ["C", 0.3333, 0.1667, 0.1797], ["C", 0.5, 0.5, 0.1797], ["C", 0.6667, 0.8333, 0.1797], ["C", 0.5, 1.0, 0.1797], ["C", 0.6667, 0.3333, 0.1797], ["C", 0.8333, 0.6667, 0.1797], ["C", 0.8333, 0.1667, 0.1797], ["Si", 1.0, 0.5, 0.2213], ["Si", 0.1667, 0.8333, 0.2213], ["Si", 0.0, 0.0, 0.2213], ["Si", 0.1667, 0.3333, 0.2213], ["Si", 0.3333, 0.6667, 0.2213], ["Si", 0.3333, 0.1667, 0.2213], ["Si", 0.5, 0.5, 0.2213], ["Si", 0.6667, 0.8333, 0.2213], ["Si", 0.5, 1.0, 0.2213], ["Si", 0.6667, 0.3333, 0.2213], ["Si", 0.8333, 0.6667, 0.2213], ["Si", 0.8333, 0.1667, 0.2213], ["C", 0.1667, 0.6667, 0.2352], ["C", 0.3333, 0.0, 0.2352], ["C", 0.1667, 0.1667, 0.2352], ["C", 0.3333, 0.5, 0.2352], ["C", 0.5, 0.8333, 0.2352], ["C", 0.5, 0.3333, 0.2352], ["C", 0.6667, 0.6667, 0.2352], ["C", 0.8333, 0.0, 0.2352], ["C", 0.6667, 0.1667, 0.2352], ["C", 0.8333, 0.5, 0.2352], ["C", 0.0, 0.8333, 0.2352], ["C", 0.0, 0.3333, 0.2352], ["H", 0.1667, 0.6667, 0.2587], ["H", 0.3333, 0.0, 0.2587], ["H", 0.1667, 0.1667, 0.2587], ["H", 0.3333, 0.5, 0.2587], ["H", 0.5, 0.8333, 0.2587], ["H", 0.5, 0.3333, 0.2587], ["H", 0.6667, 0.6667, 0.2587], ["H", 0.8333, 0.0, 0.2587], ["H", 0.6667, 0.1667, 0.2587], ["H", 0.8333, 0.5, 0.2587], ["H", 0.0, 0.8333, 0.2587], ["H", 0.0, 0.3333, 0.2587], ["O", 0.8697, 0.7234, 0.6954], ["O", 0.5776, 0.6026, 0.6975], ["Ga", 0.1494, 0.7246, 0.7627], ["Ti", 0.9069, 0.8775, 0.6674], ["O", 0.6267, 0.8073, 0.7429], ["Ti", 0.3122, 0.6249, 0.8858], ["O", 0.1802, 0.3415, 0.9644], ["O", 0.2262, 0.2451, 0.9089], ["O", 0.6962, 0.5953, 0.7522], ["O", 0.1962, 0.69, 0.8737], ["O", 0.9834, 0.8696, 0.9106], ["Ti", 0.473, 0.6482, 0.6646], ["O", 0.4882, 0.8215, 0.6814], ["O", 0.6819, 0.3282, 0.6388], ["O", 0.8151, 0.1491, 0.6389], ["O", 0.6293, 0.6848, 0.8091], ["O", 0.1577, 0.3267, 0.6376], ["O", 0.3691, 0.0009, 0.6876], ["O", 0.0237, 0.6506, 0.9158], ["Ti", 0.0623, 0.1534, 0.8117], ["O", 0.9992, 0.615, 0.7368], ["O", 0.8351, 0.687, 0.9632], ["O", 0.4157, 0.5363, 0.9131], ["O", 0.9891, 0.4906, 0.6382], ["O", 0.2879, 0.9471, 0.9058], ["Ga", 0.1425, 0.3487, 0.6757], ["O", 0.7301, 0.2887, 0.7344], ["Ti", 0.0531, 0.9266, 0.7742], ["Ti", 0.3422, 0.3172, 0.7785], ["Ti", 0.0031, 0.4883, 0.8932], ["O", 0.6959, 0.8114, 0.9139], ["O", 0.2288, 0.375, 0.7974], ["O", 0.8665, 0.693, 0.6395], ["Ga", 0.4408, 0.9589, 0.9253], ["O", 0.2384, 0.2546, 0.6921], ["O", 0.0965, 0.9642, 0.6867], ["O", 0.3779, 0.4156, 0.7445], ["Ti", 0.1451, 0.6397, 0.9467], ["Ti", 0.4944, 0.8446, 0.7589], ["O", 0.4878, 0.515, 0.9637], ["O", 0.9311, 0.8584, 0.7426], ["O", 0.7958, 0.9279, 0.6873], ["Ti", 0.5706, 0.1535, 0.7149], ["O", 0.9749, 0.3252, 0.6902], ["Ga", 0.9547, 0.6111, 0.663], ["Ga", 0.7422, 0.2296, 0.9402], ["O", 0.1255, 0.1541, 0.8467], ["O", 0.6575, 0.8257, 0.6385], ["Ti", 0.1086, 0.8236, 0.8932], ["O", 0.3364, 0.6734, 0.6385], ["Ti", 0.5584, 0.7857, 0.8292], ["Ti", 0.5057, 0.6839, 0.9383], ["Ti", 0.6706, 0.5602, 0.7922], ["O", 0.1894, 0.8975, 0.743], ["Ti", 0.4221, 0.4146, 0.7065], ["Ti", 0.0597, 0.8025, 0.7129], ["Ga", 0.6713, 0.9793, 0.6642], ["O", 0.5181, 0.8705, 0.7977], ["Ti", 0.2903, 0.119, 0.6778], ["O", 0.8443, 0.4607, 0.688], ["Ga", 0.019, 0.3968, 0.8343], ["O", 0.13, 0.7232, 0.6852], ["O", 0.6326, 0.0742, 0.912], ["O", 0.0938, 0.7931, 0.7944], ["O", 0.4927, 0.9784, 0.6375], ["O", 0.4309, 0.7828, 0.9122], ["O", 0.9794, 0.9871, 0.9644], ["O", 0.1665, 0.5237, 0.9172], ["O", 0.0045, 0.4974, 0.9663], ["O", 0.324, 0.1572, 0.6395], ["O", 0.9481, 0.9608, 0.8], ["Ga", 0.8159, 0.3054, 0.6617], ["O", 0.0338, 0.7941, 0.8541], ["O", 0.3371, 0.2028, 0.9627], ["O", 0.4682, 0.2621, 0.7034], ["O", 0.9048, 0.0996, 0.8935], ["O", 0.4954, 0.9995, 0.9632], ["O", 0.3363, 0.668, 0.9641], ["O", 0.2952, 0.6788, 0.7607], ["O", 0.5059, 0.0015, 0.7411], ["O", 0.0419, 0.3919, 0.7481], ["O", 0.9881, 0.9961, 0.6365], ["O", 0.6636, 0.8156, 0.9653], ["O", 0.9312, 0.4878, 0.8535], ["Ti", 0.7334, 0.7337, 0.7259], ["Ti", 0.9198, 0.413, 0.723], ["O", 0.3196, 0.511, 0.6875], ["O", 0.6732, 0.1342, 0.6854], ["O", 0.1998, 0.1255, 0.7802], ["O", 0.1123, 0.3985, 0.8692], ["Ti", 0.7203, 0.9748, 0.8937], ["Ga", 0.1705, 0.4868, 0.7765], ["Ga", 0.0934, 0.2189, 0.8822], ["O", 0.6697, 0.3218, 0.9624], ["O", 0.8304, 0.1614, 0.964], ["O", 0.512, 0.3758, 0.7958], ["O", 0.1724, 0.8106, 0.964], ["O", 0.1944, 0.8382, 0.6363], ["Ti", 0.8591, 0.8392, 0.9409], ["O", 0.8578, 0.3499, 0.9107], ["O", 0.9447, 0.2278, 0.815], ["O", 0.6693, 0.9224, 0.8554], ["Ti", 0.3344, 0.847, 0.6627], ["Ti", 0.3162, 0.3391, 0.9413], ["Ti", 0.0027, 0.6581, 0.8285], ["O", 0.4113, 0.6516, 0.8502], ["O", 0.0984, 0.5495, 0.8071], ["O", 0.8284, 0.5832, 0.8102], ["O", 0.4942, 0.5253, 0.6388]]}, "definitions": "The barrier for holes is the channel's valence edge less the insulator's, and that for electrons is the insulator's conduction edge less the channel's. By our own rule, the glass's valence edge passes over one filled level for every 20 anions, which in oxides usually puts it 0.2 to 0.7 eV under the highest, and with nitrogen can put it further. Its conduction edge passes over up to as many empty levels that are spread over fewer than ten atoms.", "run_times": ["r²SCAN and HSE06 on the channel's crystal (8 atoms): 8 s on 16 vCPUs (Intel Xeon).", "melt, quench and vibrations of the glass with PET-MAD, 6 runs (114 atoms): 1,503 to 3,183 s each on 4 vCPUs (AMD EPYC, Intel Xeon).", "r²SCAN relaxation of the glass in the DFT code, 6 runs (114 atoms): 190 to 636 s each on 16 vCPUs (AMD EPYC).", "levels of the glass in the DFT code, once with HSE06 and twice with dielectric-dependent PBE0, 6 runs (114 atoms): 344 to 808 s each on 16 vCPUs (AMD EPYC).", "melt and quench of the insulator on the channel with PET-MAD, 10 runs (277 atoms): 732 to 2,500 s each on 16 vCPUs (AMD EPYC, Intel Xeon).", "r²SCAN relaxation of the stack in the DFT code, 10 runs (373 atoms): 135 to 520 s each on 16 vCPUs (AMD EPYC, Intel Xeon)."]}